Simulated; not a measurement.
{"formula": "Ni2FeTi3(PO4)6", "space_group": "R3", "property": "relaxed structure and formation energy", "method": {"name": "r²SCAN+U (U = 2.4 eV on Ni, 2.5 eV on Fe and 1.4 eV on Ti)", "program": "dft", "known_error": "On oxides and halides with a U in our tests, it missed measured formation enthalpies by 0.03 eV per atom and volumes by 1% on average. Its competing phases and elements may have used any of our builds. Put on one zero, their energies agreed within 0.13 meV per atom in nine of ten, but about one magnetic run in fifty ended in another state."}, "notes": ["A learned potential took the relaxation's first steps, and DFT finished it. No distortion of lower symmetry was looked for, except any that an order of spins or orbitals brings, so the crystal may be unstable against one.", "The hull is built from a list of measured and predicted phases of these elements, in the same method. Most of those were relaxed by a learned potential and then loosely by DFT, which in a few left the potential's cell as it was.", "The energies of the metals with a U, and of O₂, F₂ and Cl₂, each have a shift that is fitted to measured formation enthalpies.", "A label such as Ni1 counts that element's sites, in the structure's order.", "The formation energy is relative to Ni's fitted energy, Fe's fitted energy, Ti's fitted energy, black P (measured enthalpies usually start from red P or else from white P, which lies higher) and O₂'s fitted energy.", "In our tests on oxides, the gap in r²SCAN with a U missed measured ones by 0.5 eV on average, and was about as often too wide as too narrow.", "r²SCAN+U can choose the wrong magnetic order, or give one to a crystal that really has none."], "caution": "Some of these results are doubtful; see the notes after them.", "values": {"formation_energy_eV_per_atom": -2.529, "energy_above_hull_meV_per_atom": 29, "band_gap_eV": 0.46, "gap_is_direct": false, "least_direct_gap_eV": 0.49, "density_g_per_cm3": 3.41, "volume_Å3_per_atom": 12.01, "magnetic_order": "ferrimagnetic", "kind_of_order_is_decided_in_this_method": false, "net_moment_μB_per_formula_unit": 0.0, "dimensions_of_bonding": 3, "is_polar": true, "nearest_neighbours_Å": {"P–O": 1.48, "Ti–O": 1.86, "Fe–O": 2.0, "Ni–O": 2.09}, "neighbours": {"Ni1 and Ni2": "6 O at 2.09 to 2.16 Å", "Fe": "6 O (3 at 2.00 and 3 at 2.16 Å) [FeO₆ octahedron, angles 78 to 103°]", "Ti1 and Ti3": "6 O at 1.87 to 2.07 Å [TiO₆ octahedron, uneven bonds, angles 76 to 98°]", "Ti2": "6 O (3 at 1.86 and 3 at 2.01 Å) [TiO₆ octahedron, angles 79 to 97°]", "P1 and P2": "4 O at 1.48 to 1.56 Å", "O1, O2 and O6": "1 P at 1.54 to 1.55 Å and 1 Ti at 1.86 to 1.89 Å (P–O–Ti 154 to 157°)", "O3, O4 and O8": "1 P at 1.55 to 1.56 Å, 1 Ti at 2.01 to 2.07 Å and 1 Ni at 2.13 to 2.16 Å", "O5": "1 P at 1.48 Å and 1 Fe at 2.00 Å (P–O–Fe 146°)", "O7": "1 P at 1.51 Å, 1 Ni at 2.09 Å and 1 Fe at 2.16 Å"}, "shortest_distances_of_other_pairs_Å": {"Ni–Fe": 2.85, "Ni–Ti": 2.93}, "lowest_mixture_of_other_formulas": [{"formula": "FeTi4(PO4)6", "space_group": "R-3", "share_of_atoms": 0.729, "formation_energy_eV_per_atom": -2.76, "structure_is_from": "the Materials Project"}, {"formula": "Ni3(PO4)2", "space_group": "P2_1/c", "share_of_atoms": 0.226, "formation_energy_eV_per_atom": -1.996, "structure_is_from": "the Materials Project"}, {"formula": "NiFe2(PO4)2", "space_group": "P2_1/c", "share_of_atoms": 0.045, "formation_energy_eV_per_atom": -2.11, "structure_is_from": "the Materials Project"}], "energy_above_that_mixture_meV_per_atom": 29}, "structure": {"cell": {"a": 8.585, "c": 20.323}, "sites": [["Ni", "3a", 0, 0, 0.0002], ["Ni", "3a", 0, 0, 0.4978], ["Fe", "3a", 0, 0, 0.1402], ["Ti", "3a", 0, 0, 0.3507], ["Ti", "3a", 0, 0, 0.642], ["Ti", "3a", 0, 0, 0.8547], ["P", "9b", 0.0352, 0.3672, 0.9115], ["P", "9b", 0.0406, 0.6712, 0.4137], ["O", "9b", 0.0008, 0.8093, 0.8089], ["O", "9b", 0.0058, 0.1925, 0.3054], ["O", "9b", 0.0172, 0.1798, 0.9233], ["O", "9b", 0.0184, 0.8384, 0.4222], ["O", "9b", 0.1244, 0.4539, 0.8486], ["O", "9b", 0.1636, 0.6978, 0.3549], ["O", "9b", 0.1629, 0.6912, 0.7342], ["O", "9b", 0.1631, 0.4925, 0.2418]], "relaxed_in": "r²SCAN+U (U = 2.4 eV on Ni, 2.5 eV on Fe and 1.4 eV on Ti)", "before_relaxation": {"source": "a calculated one from the Materials Project", "space_group": "R3", "cell": {"a": 8.637, "c": 20.626}, "sites": [["Ni", "3a", 0, 0, 0], ["Ni", "3a", 0, 0, 0.4975], ["Fe", "3a", 0, 0, 0.1398], ["Ti", "3a", 0, 0, 0.3507], ["Ti", "3a", 0, 0, 0.6417], ["Ti", "3a", 0, 0, 0.8538], ["P", "9b", 0.0367, 0.3687, 0.9121], ["P", "9b", 0.0393, 0.6689, 0.4133], ["O", "9b", 0.0041, 0.8132, 0.8076], ["O", "9b", 0.0047, 0.1919, 0.3066], ["O", "9b", 0.016, 0.1794, 0.9231], ["O", "9b", 0.0225, 0.8397, 0.4222], ["O", "9b", 0.1293, 0.4567, 0.8508], ["O", "9b", 0.1577, 0.6874, 0.3541], ["O", "9b", 0.1628, 0.6876, 0.7348], ["O", "9b", 0.1668, 0.4897, 0.242]]}}, "notes_on_the_results": {"notes": ["Through its 6 O, Ni1 shares faces with 1 Fe and 1 Ti, and corners with 6 P. Through its 6 O, Ni2 shares faces with 2 Ti, and corners with 6 P. Through its 6 O, Fe shares a face with 1 Ni, and corners with 6 P. Through its 6 O, each Ti shares a face with 1 Ni, and corners with 6 P. Through its 4 O, each P shares corners with 2 Ni, 1 Fe and 3 Ti.", "No other structure of this formula was found to lie lower.", "The magnetic order is undecided, since the lowest states are too close to rank with confidence.", "Occupations of the d shells' natural orbitals, out of 1 for each spin, with U = 2.5 eV on Fe and 2.4 eV on Ni and 1.4 eV on Ti: Ni1, majority 1.00 × 5 and minority 1.00 × 3, 0.10 × 2; Ni2, majority 1.00 × 5 and minority 1.00 × 2, 0.99, 0.11 × 2; Fe, majority 1.00 × 2, 0.99 × 3 and minority 0.93, 0.10 × 2, 0.03 × 2; Ti1, majority 0.26 × 2, 0.20, 0.17 × 2 and minority 0.26 × 2, 0.17 × 2, 0.14. Other sites are left out.", "The electrons with a U may settle in several states, and this is the lowest that a search found in this cell.", "The band gap is indirect, from the zone-boundary point k = (0, 0, 1.5) to Γ. Both edges of the gap belong to the spin of the positive moments. The least direct gap within one spin lies at the zone-boundary point k = (0.5, 0, 0.5). Here k is in the reciprocal axes of the conventional cell."]}, "run_times": {"relaxation_and_ground_state": ["The learned potential PET-OMat, first guess at the structure, which DFT may not use (36 atoms): 11 s on 4 vCPUs (AMD EPYC).", "r²SCAN+U single point, 24 runs (spin-polarised): from 14 s (36 atoms, 3×3×3 k-mesh) to 3.9 min (72 atoms, 32 k-points, light settings) on 16 vCPUs (AMD EPYC), summing to 34 min.", "r²SCAN+U single point, 2 runs (36 atoms, 16 k-points, spin-polarised, light settings): 22 to 32 s each on 4 vCPUs (AMD EPYC).", "r²SCAN+U search for the lowest filling of the orbitals, 2 runs (36 atoms, 9 k-points, spin-polarised, light settings): 51 s to 9.3 min each on 4 vCPUs (AMD EPYC).", "r²SCAN+U relaxation (36 atoms, 98 k-points, spin-polarised, 15 steps): 2.5 min on 16 vCPUs (AMD EPYC).", "r²SCAN+U single point (36 atoms, 50 k-points, light settings): 33 s on 16 vCPUs (AMD EPYC).", "r²SCAN+U single point with band energies, 2 runs (36 atoms, 98 k-points, spin-polarised): 64 s (bands at 41 k-points) and 93 s (bands at 72 k-points) on 16 vCPUs (AMD EPYC).", "Together these used 11 vCPU-hours."]}}